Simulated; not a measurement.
{"formula": "Ba2La2ZnW2O12", "space_group": "R-3", "property": "surface energy and band edges", "of": {"face": "(0 1 -1 2)", "termination": "O, with La at 0.11 Å beneath it as cut"}, "method": {"name": "r²SCAN on a slab, with HSE06 for the band edges that are marked so", "program": "dft", "known_error": "In our tests on ten faces, ionisation energies were on average 0.4 eV off in HSE06 and 0.8 in r²SCAN, and up to 1.1 and 1.7 too low (MgO), and seven faces' affinities 0.3 and 0.4 eV off on average, and up to 0.9 and 1.2; the surface energy is untested."}, "notes": ["The band edges are the crystal's own, and leave out the face's states in the gap.", "The cut breaks 14.4 La–O (2.47 to 2.72 Å), 10.8 Ba–O (2.67 to 3.10 Å) and 3.6 W–O (2.01 Å) bonds per nm², for the two new faces together.", "The slab is bare and stoichiometric. A learned potential (PET-OMat) chose its cut and starting positions, from which r²SCAN relaxed it, with its middle held. A reconstruction may have been missed.", "The values leave out spin–orbit coupling.", "The remaining notes are on the crystal's structure and ground state.", "In a wide-gap oxide of Ti, V, Nb, Ta, Mo or W, the gap in r²SCAN is typically 0 to 15% below the measured edge of absorption, by our tests."], "caution": "Some of these results are doubtful; see the notes after them.", "structure": {"cell": {"a": 5.698, "c": 27.456}, "sites": [["Ba", "6c", 0, 0, 0.1338], ["La", "6c", 0, 0, 0.293], ["Zn", "3a", 0, 0, 0], ["W", "6c", 0, 0, 0.4185], ["O", "18f", 0.0084, 0.4662, 0.1175], ["O", "18f", 0.0283, 0.4476, 0.2949]], "relaxed_in": "r²SCAN", "starting_structure": "a calculated one from the Open Quantum Materials Database", "slab": {"atoms": 95, "thickness_A": 23.2, "surface_cell": {"a": 5.7, "b": 9.73, "gamma": 90.0}}}, "values": {"surface_energy_J_per_m2": 0.92, "ionisation_energy_eV": 5.34, "electron_affinity_eV": 1.69, "ionisation_energy_hse06_eV": 6.11, "electron_affinity_hse06_eV": 1.35, "gap_at_face_eV": 3.3, "filled_surface_states_above_valence_top_eV": 0.36, "tensile_surface_stress_averaged_over_directions_N_per_m": 0.2, "outer_atoms_move_out_from_slab_middle_A": {"O": -0.2}}, "ground_state": {"method": "r²SCAN", "program": "dft", "energy_above_hull_meV_per_atom": 4, "magnetic_order": "none"}, "notes_on_the_results": {"notes": ["Relaxing moves O atoms by up to 1.9 Å, so the values are of a face that has rearranged, and may no longer end as it was cut."]}, "run_times": {"this_property": ["The learned potential PET-OMat, first guess at the structure, which DFT may not use (19 atoms): 8 s on 4 vCPUs (Intel Xeon).", "The learned potential PET-OMat, screening and relaxations of candidate slabs, 4 runs: from 3.9 min (at most 128 atoms, 1 face) to 24 min (at most 128 atoms, 13 faces) on 16 vCPUs (AMD EPYC), summing to 48 min.", "r²SCAN relaxation in a fixed cell, 6 runs (cell with vacuum): from 13 s (38 atoms, 9 k-points, 5 steps) to 98 s (114 atoms, 6 k-points, 9 steps) on 16 vCPUs (AMD EPYC), summing to 4.5 min.", "r²SCAN single point, 5 runs: from 17 s (38 atoms, 9 k-points, cell with vacuum) to 22 s (38 atoms, 16 k-points, cell with vacuum) on 4 vCPUs (AMD EPYC), summing to 94 s.", "r²SCAN single point, 7 runs (cell with vacuum): from 15 s (76 atoms, 3 k-points) to 71 s (114 atoms, 8 k-points) on 16 vCPUs (AMD EPYC), summing to 4.0 min.", "r²SCAN single point with band energies, 3 runs (cell with vacuum): from 24 s (57 atoms, 16 k-points, bands at 14 k-points) to 2.7 min (114 atoms, 8 k-points, bands at 22 k-points) on 16 vCPUs (AMD EPYC), summing to 4.6 min.", "r²SCAN single point with band energies, 2 runs (19 atoms, bands at 1 k-point): 6 s (25 k-points) and 7 s (32 k-points) on 4 vCPUs (AMD EPYC).", "HSE06 single point with band energies (19 atoms, 25 k-points, bands at 4 k-points): 20 s on 16 vCPUs (AMD EPYC).", "HSE06 single point, 2 runs (cell with vacuum): 5.1 min (38 atoms, 9 k-points) and 71 min (57 atoms, 6 k-points) on 16 vCPUs (AMD EPYC).", "HSE06 single point (76 atoms, 3 k-points, cell with vacuum): 28 min on 32 vCPUs (AMD EPYC).", "Together these used 51 vCPU-hours.", "These runs were for 3 cuts of its faces together."]}}